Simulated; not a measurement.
{"formula": "Gd3Mg3CuAl2", "space_group": "P-62m", "property": "relaxed structure and formation energy", "method": {"name": "r²SCAN", "program": "dft", "known_error": "On alloys and other crystals with few anions or none in our tests, it missed measured formation enthalpies by 0.05 eV per atom and volumes by 1.5% on average. Its competing phases and elements may have used any of our builds. Put on one zero, their energies agreed within 0.13 meV per atom in nine of ten, but about one magnetic run in fifty ended in another state."}, "notes": ["A learned potential took the relaxation's first steps, and DFT finished it. No distortion of lower symmetry was looked for, except any that an order of spins or orbitals brings, so the crystal may be unstable against one.", "The hull is built from a list of measured and predicted phases of these elements, in the same method. Most of those were relaxed by a learned potential and then loosely by DFT, which in a few left the potential's cell as it was.", "In our tests the cohesive energies of 22 transition metals missed by 0.4 eV per atom on average, and a compound carries its elements' errors in proportion.", "The states at the Fermi level are averaged over about 0.1 eV.", "Our list of phases has no other structure of this formula, so none was compared.", "r²SCAN can choose the wrong magnetic order in a metal."], "caution": "Some of these results are doubtful; see the notes after them.", "values": {"formation_energy_eV_per_atom": -0.282, "energy_above_hull_meV_per_atom": 22, "cohesive_energy_eV_per_atom": 3.42, "band_gap_eV": 0.0, "states_at_fermi_level_per_eV_per_atom": 0.42, "unenhanced_sommerfeld_coefficient_mJ_per_K2_per_mol_of_atoms": 0.99, "density_g_per_cm3": 5.23, "volume_Å3_per_atom": 23.35, "magnetic_order": "antiferromagnetic", "kind_of_order_is_decided_in_this_method": false, "net_moment_μB_per_formula_unit": 0.0, "dimensions_of_bonding": 3, "is_polar": false, "nearest_neighbours_Å": {"Mg–Cu": 2.83, "Mg–Al": 2.89, "Gd–Cu": 3.03}, "neighbours": {"Gd": "1 Cu at 3.03 Å, 4 Al at 3.15 Å and 6 Mg (2 at 3.43 and 4 at 3.44 Å)", "Mg": "2 Cu at 2.83 Å, 2 Al at 2.89 Å, 2 Mg at 3.04 Å and 6 Gd (2 at 3.43 and 4 at 3.44 Å)", "Cu": "6 Mg at 2.83 Å and 3 Gd at 3.03 Å", "Al": "3 Mg at 2.89 Å and 6 Gd at 3.15 Å"}, "shortest_distances_of_other_pairs_Å": {"Gd–Gd": 3.88}, "lowest_mixture_of_other_formulas": [{"formula": "GdMg3", "space_group": "Pm-3m", "share_of_atoms": 0.444, "formation_energy_eV_per_atom": -0.118, "structure_is_by_analogy": true}, {"formula": "GdCuAl", "space_group": "P-62m", "share_of_atoms": 0.333, "formation_energy_eV_per_atom": -0.441, "structure_is_from": "the Materials Project"}, {"formula": "Gd3Al2", "space_group": "P4_2/mnm", "share_of_atoms": 0.139, "formation_energy_eV_per_atom": -0.413, "structure_is_by_analogy": true}, {"formula": "GdAl2", "space_group": "Fd-3m", "share_of_atoms": 0.083, "formation_energy_eV_per_atom": -0.568, "structure_is_from": "the Materials Project"}], "energy_above_that_mixture_meV_per_atom": 22}, "structure": {"cell": {"a": 7.4, "c": 4.431}, "sites": [["Gd", "3f", 0.4096, 0, 0], ["Mg", "3g", 0.7626, 0, 0.5], ["Cu", "1a", 0, 0, 0], ["Al", "2d", "1/3", "2/3", 0.5]], "relaxed_in": "r²SCAN", "before_relaxation": {"source": "a calculated one from the Open Quantum Materials Database", "space_group": "P-62m", "cell": {"a": 7.404, "c": 4.417}, "sites": [["Gd", "3f", 0.41, 0, 0], ["Mg", "3g", 0.7613, 0, 0.5], ["Cu", "1a", 0, 0, 0], ["Al", "2d", "1/3", "2/3", 0.5]]}}, "notes_on_the_results": {"notes": ["The formation energy is relative to ferromagnetic hcp Gd, hcp Mg, fcc Cu and fcc Al.", "The GdMg₃ in the mixture lies 18 meV per atom below a measured form, which is in space group Fm-3m (COD 1523327).", "The magnetic order is undecided, since the lowest states are too close to rank with confidence.", "In its magnetic order, a distortion shifts atoms by up to 0.01 Å, which is averaged out in the structure that is given."]}, "run_times": {"relaxation_and_ground_state": ["The learned potential PET-OMat, first guess at the structure, which DFT may not use (9 atoms): 9 s on 4 vCPUs (AMD EPYC).", "r²SCAN single point, 6 runs (spin-polarised): from 21 s (9 atoms, 54 k-points) to 73 s (9 atoms, 539 k-points) on 4 vCPUs (Intel Xeon), summing to 4.7 min.", "r²SCAN single point, 9 runs (spin-polarised): from 11 s (18 atoms, 100 k-points, light settings) to 1.8 min (18 atoms, 288 k-points) on 16 vCPUs, summing to 5.7 min.", "r²SCAN relaxation, 3 runs (spin-polarised): from 11 s (9 atoms, 225 k-points, 6 steps) to 2.0 min (18 atoms, 288 k-points, 4 steps) on 16 vCPUs, summing to 3.8 min.", "r²SCAN single point with band energies (18 atoms, 288 k-points, bands at 185 k-points, spin-polarised): 3.5 min on 16 vCPUs (Intel Xeon).", "Together these used 3.8 vCPU-hours."]}}